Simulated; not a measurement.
{"formula": "SrCu2Ga", "space_group": "R-3m", "property": "orbital make-up of the electronic states", "method": {"name": "r²SCAN, with Löwdin's projections of the states", "program": "our DFT code", "known_error": "In our tests on 61 crystals, our DFT code and VASP agreed within 0.05 eV on a centre and 1 point on a share nine times in ten, but another choice of orbitals often changes a share by 10 to 60% of itself, and typically moves a centre by 0.1 eV, or by 0.3 for an early metal's d and 0.7 for a metal's p."}, "notes": ["Our DFT code projects the states on free atoms' orbitals, made orthogonal by Löwdin's method, and our own script averages over energy, so counts and shares are approximate.", "A shell's centre is the mean energy of the middle 80% of its filled states, over all its element's atoms, and its marks are the means around their 10% and 90% points. Its count includes its share of the bonds, so a formally empty shell has one too.", "Energies are from the Fermi level, and states are counted down to −12 eV, or −17 for Ga 4s and Ga 4p. A shell may have gaps between its marks, so its centre is a mean and needn't be a level. Weight in a distant band can pull a mark far out, and the centre too.", "Densities of states are of both spins, and are converged to about 5%, except beside narrow peaks and in dips. Those at the Fermi level are averaged over about 0.1 eV, so beside a steep edge they take in its tail.", "The rest of the states lies in shells that aren't named, such as most elements' outer s, or in no orbital, as between the atoms. Most metals' empty p shells aren't projected on, so their neighbours' counts and shares take in part of that weight.", "The empty d shell of Sr is projected on for the shares, and not for the counts.", "The d shell of Sr is wide enough to take in part of the neighbours' states, so its weight at the Fermi level can be too high."], "structure": {"cell": {"a": 4.239, "c": 15.982}, "sites": [["Sr", "3a", 0, 0, 0], ["Cu", "6c", 0, 0, 0.1882], ["Ga", "3b", 0, 0, 0.5]], "relaxed_in": "r²SCAN", "starting_structure": "a measured one from the Crystallography Open Database"}, "values": {"filled_shells": {"Cu 3d": {"electrons_per_atom": 9.8, "centre_eV": -3.23, "lower_mark_eV": -4.1, "upper_mark_eV": -2.4}, "Ga 4s": {"electrons_per_atom": 1.4, "centre_eV": -6.75, "lower_mark_eV": -8.5, "upper_mark_eV": -2.1}, "Ga 4p": {"electrons_per_atom": 3.2, "centre_eV": -2.5, "lower_mark_eV": -5.2, "upper_mark_eV": -0.3}}, "states_at_the_fermi_level_per_eV_per_atom": 0.45, "mean_states_per_eV_per_atom_in_ranges_from_the_fermi_level": {"−1.5 to 0 eV": 0.44, "−0.3 to 0 eV": 0.46, "0 to 0.3 eV": 0.42, "0 to 1.5 eV": 0.48}, "shares_at_the_fermi_level_percent": {"Ga 4p": 41, "Sr 4d": 28, "Cu 3d": 15, "Ga 4s": 2, "the rest": 14}, "states_at_the_fermi_level_per_eV_per_atom_of_its_element": {"Sr 4d": 0.5, "Cu 3d": 0.14, "Ga 4s": 0.037, "Ga 4p": 0.75}}, "ground_state": {"method": "r²SCAN", "program": "our DFT code", "energy_above_hull_meV_per_atom": 0, "magnetic_order": "none"}, "notes_on_the_results": {"notes": ["Within 1.5 eV of the Fermi level the density of states, per eV and atom and averaged over about 0.1 eV, is highest (0.74) at +1.25 eV. Within 1.5 eV of the Fermi level it is lowest (0.27) at +0.40 eV."]}, "run_times": {"this_property": ["Our DFT code, r²SCAN single point with density of states, 2 runs (4 atoms, 10×10×10 k-mesh, 18×18×18 k-mesh for the density of states): 21 to 36 s each on 4 vCPUs.", "Of these, the runs added for the analysis of the shells used 2.4 vCPU-minutes.", "Of these, the runs added for the analysis of the Fermi level used 84 vCPU-seconds."]}}